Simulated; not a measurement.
{"formula": "Sc2(SeO3)3", "space_group": "P6_3/m", "property": "Seebeck coefficient against doping and temperature", "of": {"carriers": "holes"}, "method": {"name": "Boltzmann equation at a constant relaxation time, on HSE06's bands with spin–orbit coupling, as our own script fitted them to its levels and r²SCAN's", "program": "The DFT code and BoltzTraP2 26.3.1", "known_error": "In our only tests with gaps over 1 eV in r²SCAN, on three oxides and TiCoSb, whose gaps reach 2.2 eV, it fell short of all 14 measured coefficients, typically by a third."}, "notes": ["BoltzTraP2 interpolated the bands from 39 k-points that symmetry leaves distinct, and misses further points near the edges by about 3 meV.", "Each mass is that of one parabolic band with as many holes and the same conductivity or Seebeck coefficient.", "The values without an axis are for grains of all orientations side by side.", "While one sign of carrier conducts, the coefficient depends on how the relaxation time changes with energy, and not on its length. The second set of values has scattering in proportion to the density of states, which in doped crystals missed measurements by more, nearly always falling short, and sometimes had the wrong sign.", "Doping only moves the Fermi level in the static crystal's bands, which is crude at 10²¹ per cm³. Phonon drag and polarons are left out, and whether the crystal can be so doped or so heated isn't calculated.", "The remaining notes are on the crystal's structure and ground state.", "The gap in r²SCAN is typically 20 to 30% too narrow, by our tests."], "caution": "Some of these results are doubtful; see the notes after them.", "structure": {"cell": {"a": 8.187, "c": 7.671}, "sites": [["Sc", "4f", "1/3", "2/3", 0.0449], ["Se", "6h", 0.3018, 0.0319, 0.25], ["O", "6h", 0.1275, 0.509, 0.25], ["O", "12i", 0.1678, 0.7489, 0.5783]], "relaxed_in": "r²SCAN", "starting_structure": "a measured one from the Crystallography Open Database"}, "values": {"net_doping_per_cm3": [1e+18, 1e+19, 1e+20, 1e+21], "seebeck_coefficient_microvolt_per_K": {"300 K": [774, 575, 376, 173], "600 K": [806, 607, 409, 207], "900 K": [833, 635, 436, 236]}, "seebeck_coefficient_with_scattering_by_density_of_states_microvolt_per_K": {"300 K": [771, 573, 375, 180], "600 K": [824, 626, 428, 229], "900 K": [854, 656, 457, 258]}, "seebeck_coefficient_by_axis_microvolt_per_K": {"a": {"300 K": [774, 576, 377, 174], "600 K": [803, 604, 406, 203], "900 K": [825, 627, 428, 228]}, "c": {"300 K": [763, 565, 366, 168], "600 K": [860, 662, 465, 274], "900 K": [931, 733, 535, 341]}}, "conductivity_over_relaxation_time_1e18_per_ohm_m_s": {"300 K": [0.0038, 0.038, 0.38, 3.5], "600 K": [0.0026, 0.026, 0.25, 2.4], "900 K": [0.002, 0.02, 0.2, 1.9]}, "conductivity_over_relaxation_time_by_axis_1e18_per_ohm_m_s": {"a": {"300 K": [0.0055, 0.055, 0.55, 5.0], "600 K": [0.0036, 0.036, 0.36, 3.4], "900 K": [0.0028, 0.028, 0.27, 2.6]}, "c": {"300 K": [0.00052, 0.0052, 0.051, 0.45], "600 K": [0.00039, 0.0039, 0.039, 0.37], "900 K": [0.00044, 0.0044, 0.044, 0.45]}}, "fermi_level_below_the_valence_band_top_eV": {"300 K": [-0.19, -0.13, -0.07, 0.0], "600 K": [-0.41, -0.3, -0.18, -0.05], "900 K": [-0.65, -0.47, -0.29, -0.11]}, "conductivity_mass_in_electron_masses": {"300 K": [7.3, 7.3, 7.4, 8.0], "600 K": [11, 11, 11, 12], "900 K": [14, 14, 14, 15]}, "seebeck_mass_in_electron_masses": {"300 K": [8.8, 8.7, 8.6, 7.6], "600 K": [5.6, 5.6, 5.6, 5.1], "900 K": [4.6, 4.6, 4.6, 4.4]}, "highest_power_factor_over_relaxation_time_1e10_W_per_m_K2_s": {"300 K": 11, "600 K": 10, "900 K": 10}, "doping_at_that_power_factor_per_cm3": {"300 K": 8e+20, "600 K": 1e+21, "900 K": 1e+21}, "seebeck_coefficient_at_that_power_factor_microvolt_per_K": {"300 K": 198, "600 K": 207, "900 K": 236}, "gap_of_these_bands_eV": 5.71}, "ground_state": {"method": "r²SCAN", "program": "dft", "energy_above_hull_meV_per_atom": 0, "magnetic_order": "none"}, "notes_on_the_results": {"notes": ["The holes are so heavy that they may hop rather than move in bands, which the calculation assumes.", "The bands are r²SCAN's, corrected by a fit to HSE06's own levels at 43 k-points. Near the edges the fit misses a point that is left out of it by about 9 meV, on average.", "The bands have a gap of 5.71 eV, against a gap of 4.49 eV in r²SCAN with spin–orbit coupling.", "Within 0.3 eV of their top, the valence bands have maxima at H (2 valleys, shared by 2 bands), at Γ (one valley, 0.13 eV lower) and at a point near k = (0.1, 0.1, 0.5) (one valley, 0.17 eV lower). Here k is in the reciprocal axes of the conventional cell. Valleys with a barrier of under 15 meV between them count as one.", "The highest power factor is sought among the dopings of 10¹⁷ to 10²¹ per cm³ that give the coefficient the carriers' own sign, and leave the Fermi level within 0.5 eV of the gap. At 600 and 900 K it is still rising at one of those limits."]}, "run_times": {"this_property": ["r²SCAN+SOC single point with band energies, 4 runs (28 atoms, 3×3×3 k-mesh): from 13 s (bands at 4 k-points) to 41 s (bands at 35 k-points) on 16 vCPUs (AMD EPYC), summing to 2.0 min.", "Gaussian-process model of a hybrid's correction to the bands, 4 runs: 1 to 2 s each on 4 vCPUs (AMD EPYC), summing to 7 s.", "HSE06+SOC single point with band energies, 7 runs (28 atoms, 12 k-points, light settings): from 1.9 min (bands at 4 k-points) to 2.8 min (bands at 6 k-points) on 32 vCPUs, summing to 16 min.", "BoltzTraP2, band interpolation and Boltzmann transport (28 atoms, 28 bands, 39 irreducible k-points): 6 s on 4 vCPUs (AMD EPYC).", "BoltzTraP2, band interpolation and search for valleys (28 atoms, 28 bands, 39 irreducible k-points): 2 s on 4 vCPUs (AMD EPYC).", "Together these used 9.3 vCPU-hours."]}}